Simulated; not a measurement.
{"formula": "Cs3Ag2Br7", "space_group": "I4/mmm", "property": "relaxed structure and formation energy", "method": {"name": "r²SCAN+rVV10", "program": "dft"}, "notes": ["A learned potential took the relaxation's first steps, and DFT finished it. No distortion of lower symmetry was looked for, except any that an order of spins or orbitals brings, so the crystal may be unstable against one.", "The hull is built from a list of measured and predicted phases of these elements, in the same method. Most of those were relaxed by a learned potential and then loosely by DFT, which in a few left the potential's cell as it was.", "In our tests the cohesive energies of 22 transition metals missed by 0.4 eV per atom on average, and a compound carries its elements' errors in proportion.", "The states at the Fermi level are averaged over about 0.1 eV.", "A label such as Cs1 counts that element's sites, in the structure's order.", "The formation energy is relative to bcc Cs, fcc Ag and solid Br₂.", "Our list of phases has no other structure of this formula, so none was compared."], "caution": "Some of these results are doubtful; see the notes after them.", "structure": {"cell": {"a": 5.393, "c": 27.989}, "sites": [["Cs", "2a", 0, 0, 0], ["Cs", "4e", 0, 0, 0.1803], ["Ag", "4e", 0, 0, 0.4045], ["Br", "2b", 0, 0, 0.5], ["Br", "4e", 0, 0, 0.3082], ["Br", "8g", 0, 0.5, 0.0918]], "relaxed_in": "r²SCAN+rVV10", "before_relaxation": {"source": "a calculated one from the Alexandria database", "space_group": "I4/mmm", "cell": {"a": 5.525, "c": 28.642}, "sites": [["Cs", "2a", 0, 0, 0], ["Cs", "4e", 0, 0, 0.1802], ["Ag", "4e", 0, 0, 0.4047], ["Br", "2b", 0, 0, 0.5], ["Br", "4e", 0, 0, 0.3095], ["Br", "8g", 0, 0.5, 0.092]]}}, "values": {"formation_energy_eV_per_atom": -1.257, "energy_above_hull_meV_per_atom": 6, "cohesive_energy_eV_per_atom": 2.84, "band_gap_eV": 0.0, "states_at_fermi_level_per_eV_per_atom": 0.19, "unenhanced_sommerfeld_coefficient_mJ_per_K2_per_mol_of_atoms": 0.44, "density_g_per_cm3": 4.79, "volume_Å3_per_atom": 33.92, "magnetic_order": "none", "dimensions_of_bonding": 3, "is_polar": false, "nearest_neighbours_Å": {"Ag–Br": 2.67, "Cs–Br": 3.58}, "neighbours": {"Cs1": "12 Br (8 at 3.72 and 4 at 3.81 Å) [CsBr₁₂ cuboctahedron]", "Cs2": "9 Br (1 at 3.58, 4 at 3.66 and 4 at 3.83 Å)", "Ag": "6 Br (1 at 2.67, 1 at 2.69 and 4 at 2.70 Å) [AgBr₆ octahedron]", "Br1": "2 Ag at 2.67 Å (180° apart) and 4 Cs at 3.81 Å", "Br2": "1 Ag at 2.69 Å and 5 Cs (1 at 3.58 and 4 at 3.83 Å)", "Br3": "2 Ag at 2.70 Å (176° apart) and 4 Cs (2 at 3.66 and 2 at 3.72 Å)"}, "lowest_mixture_of_other_formulas": [{"formula": "CsAgBr3", "space_group": "Pm-3m", "share_of_atoms": 0.833, "formation_energy_eV_per_atom": -1.103, "structure_is_from": "the Materials Project"}, {"formula": "CsBr", "space_group": "Pm-3m", "share_of_atoms": 0.167, "formation_energy_eV_per_atom": -2.06, "structure_is_from": "the Materials Project"}], "energy_above_that_mixture_meV_per_atom": 6}, "notes_on_the_results": {"notes": ["Through its 6 Br, Ag shares corners with 5 Ag (Ag–Br–Ag 176 to 180°). That count leaves out Cs.", "The relaxed crystal is itself among the listed phases, one from Alexandria.", "No lower state came from starting with parallel or opposed spins.", "Its electrons could fill whole bands, but these overlap the next by at least 1.77 eV.", "By the formula's charges, there are holes on its Ag or its anions, which r²SCAN+rVV10 may spread too far. So the real crystal may have moments or a gap, as most other salts with such holes do in our calculations."], "on_the_method": {"known_error": "On compounds with a large volume per atom in our tests, it missed measured formation enthalpies by 0.06 eV per atom and volumes by 1.7% on average. Its competing phases and elements may have used any of our builds. Put on one zero, their energies agreed within 0.13 meV per atom in nine of ten, but about one magnetic run in fifty ended in another state."}}, "run_times": {"relaxation_and_ground_state": ["The learned potential PET-MAD, first guess at the structure, which DFT may not use (12 atoms): 14 s on 4 vCPUs (AMD EPYC).", "r²SCAN+rVV10 single point, 7 runs (12 atoms): from 9 s (64 k-points, light settings) to 24 s (64 k-points, spin-polarised, light settings) on 4 vCPUs (Intel Xeon), summing to 2.0 min.", "r²SCAN+rVV10 single point, 9 runs: from 8 s to 14 s (both of those: 24 atoms, 32 k-points, spin-polarised, light settings) on 16 vCPUs (AMD EPYC), summing to 94 s.", "r²SCAN+rVV10 relaxation (12 atoms, 100 k-points, 4 steps): 17 s on 16 vCPUs (AMD EPYC).", "r²SCAN+rVV10 single point with band energies (12 atoms, 100 k-points, bands at 65 k-points): 11 s on 16 vCPUs (AMD EPYC).", "Together these used 41 vCPU-minutes."]}}